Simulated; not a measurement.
{"formula": "Y7BCl12", "space_group": "R-3", "property": "Bader charges", "method": {"name": "r²SCAN+rVV10, with Bader's analysis of the density", "program": "our DFT code", "known_error": "In our tests on over 100 crystals, our DFT code's and VASP's mean charges of an element differed by 0.01 e in the median, and by about 0.3 e at most, in perchlorates, where our DFT code's match a calculation with all the electrons."}, "notes": ["Sites are numbered by element in the order of the structure's list, and are given only where an element's atoms differ by 0.05 e or more.", "A Bader charge is not an oxidation state: in a salt it's usually smaller, and in an alloy it also counts how the atoms share the space.", "Our own script averages the atoms' charges, and gives any maximum of the density on a bond between two like atoms of a non-metal or metalloid to those atoms.", "Electrons between the atoms, as in an electride, count as an atom's unless the density has a maximum there.", "The remaining notes are on the crystal's structure and ground state.", "Without a U, r²SCAN+rVV10 can turn an insulating oxide or halide with moments into a metal.", "r²SCAN+rVV10 can give a metal moments that are too large, or that the real one lacks, and can choose the wrong order."], "caution": "The crystal's structure or ground state is in some doubt; see the notes after the results.", "structure": {"cell": {"a": 13.719, "c": 9.275}, "sites": [["Y", "3a", 0, 0, 0], ["Y", "18f", 0.0442, 0.1657, 0.3433], ["B", "3b", 0, 0, 0.5], ["Cl", "18f", 0.0228, 0.5867, 0.1634], ["Cl", "18f", 0.0498, 0.1846, 0.8425]], "relaxed_in": "r²SCAN+rVV10", "starting_structure": "a calculated one from the Alexandria database"}, "values": {"mean_charges_e": {"Y": 1.79, "B": -2.76, "Cl": -0.81}, "charges_of_unlike_sites_e": {"Y1": 1.87, "Y2": 1.77}, "mean_basin_volumes_Å3": {"Y": 15.6, "B": 24.9, "Cl": 30.6}}, "ground_state": {"method": "r²SCAN+rVV10", "program": "our DFT code", "energy_above_hull_meV_per_atom": 6, "magnetic_order": "ferromagnetic", "kind_of_order_is_decided_in_this_method": false}, "notes_on_the_results": {"notes": ["The remaining notes are on the crystal's structure and ground state.", "The magnetic order is undecided, since the lowest states are too close to rank with confidence."]}, "run_times": {"this_property": ["Our DFT code, r²SCAN+rVV10 single point with Bader charges (20 atoms, 6×6×6 k-mesh, spin-polarised): 96 s on 16 vCPUs (Intel Xeon)."]}}